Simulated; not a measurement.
{"series": "The Cu–Ti system: Hall coefficients", "what_changes": "the structure, and the share of Ti where the formulas differ", "about": "These values are gathered from the members' own records, and the series may have further members that aren't given here. A pair of members is compared in the methods that have both. The methods disagree on it if two put it in opposite orders, each by more than any stated margin, and it's otherwise too close to tell if one is within that margin. Signs are counted likewise. A percentage is null where the mean size is within the margin. Agreement between methods doesn't show that they're right.", "quantities": [{"quantity": "the mean weak-field Hall coefficient at 295 K, for equal mean free paths, in 1e-10 m³/C", "methods_and_checks": ["Plane-wave PAW DFT, on perfect crystals at zero pressure, some of which may really be disordered, or stable only at another pressure or temperature. The main method is r²SCAN. Every method takes the main one's 0 K lattice. The transport is semiclassical, and the scattering isn't calculated: all states are assumed to have equal paths. The mean is a third of the Hall tensor's trace, and is negative for electrons. Our Hall coefficients missed their lab check, which was fixed beforehand for equal paths. In 15 nonmagnetic compounds at room temperature, two of them silicides and none an aluminide, the main method's differed from the measured ones by a median 59%, with one sign wrong, and 5 of 14 elements' signs were wrong too. For equal times the compounds' differed by 57%, with no sign wrong. With the phonons' own scattering they differed by 39%, with no sign wrong, in the 14 that gave a value. Most of the measurements are of films or were read off figures, and three doubtful ones were left out. Other studies of three of our worst misses, which we looked for only afterwards, differ from those used by up to tenfold and lie nearer to ours, so these figures may overstate our errors up to twofold."], "members": [{"member": "TiCu4 (Pnma)", "note": "In HSE06 the program warned of a possible lower state, with a gap or unpaired spins, though true metals can get that warning too. None was searched for. For a field along at least one axis, the Hall coefficient's sign depends on the scattering. In r²SCAN its bands' parts of the mean Hall coefficient for equal paths nearly cancel, so unequal scattering could change even its sign.", "r²SCAN": -0.117, "PBEsol": -0.208, "LAK": -0.093, "HSE06": 0.359}, {"member": "TiCu3 (Pmmn)", "note": "In HSE06 the program warned of a possible lower state, with a gap or unpaired spins, though true metals can get that warning too. None was searched for. The mean Hall coefficient's sign depends on the scattering: r²SCAN's for equal paths is the opposite of that for equal times and the phonons' own scattering in r²SCAN, and so may be wrong. In r²SCAN its ρλ differs 2.2-fold between directions, so a polycrystal's Hall coefficient can lie far from this mean.", "r²SCAN": 0.667, "PBEsol": 0.584, "LAK": 1.03, "HSE06": 0.783}, {"member": "TiCu (P4/nmm)", "note": "In HSE06 the program warned of a possible lower state, with a gap or unpaired spins, though true metals can get that warning too. None was searched for. For a field along at least one axis, the Hall coefficient's sign depends on the scattering.", "r²SCAN": 1.0, "PBEsol": 0.817, "LAK": 0.99, "HSE06": 0.334}, {"member": "Ti2Cu (I4/mmm)", "note": "In HSE06 the program warned of a possible lower state, with a gap or unpaired spins, though true metals can get that warning too. None was searched for.", "r²SCAN": 4.09, "PBEsol": 1.52, "LAK": 4.64, "HSE06": 4.64}], "agreement": {"margin": 0.05, "all methods": {"on_each_member's_sign": {"agree": 3, "disagree": 1}, "on_each_pair's_order": {"agree": 4, "disagree": 1, "too_close_to_tell": 1}}, "PBEsol against r²SCAN": {"on_each_member's_sign": {"agree": 4, "disagree": 0}, "on_each_pair's_order": {"agree": 6, "disagree": 0}, "mean_difference": -0.732, "mean_absolute_difference_as_percent_of_the_mean_size": 49.8, "mean_absolute_difference_in_changes_between_members_as_percent_of_their_mean_size": 58.3}, "LAK against r²SCAN": {"on_each_member's_sign": {"agree": 4, "disagree": 0}, "on_each_pair's_order": {"agree": 5, "disagree": 0, "too_close_to_tell": 1}, "mean_difference": 0.232, "mean_absolute_difference_as_percent_of_the_mean_size": 16.1, "mean_absolute_difference_in_changes_between_members_as_percent_of_their_mean_size": 15.6}, "HSE06 against r²SCAN": {"on_each_member's_sign": {"agree": 3, "disagree": 1}, "on_each_pair's_order": {"agree": 4, "disagree": 1, "too_close_to_tell": 1}, "mean_difference": 0.119, "mean_absolute_difference_as_percent_of_the_mean_size": 30.8, "mean_absolute_difference_in_changes_between_members_as_percent_of_their_mean_size": 30.9}}}, {"quantity": "the mean weak-field Hall coefficient at 295 K, for equal relaxation times, in 1e-10 m³/C", "methods_and_checks": ["Plane-wave PAW DFT, on perfect crystals at zero pressure, some of which may really be disordered, or stable only at another pressure or temperature. The main method is r²SCAN. Every method takes the main one's 0 K lattice. The transport is semiclassical, and the scattering isn't calculated: all states are assumed to have equal times. The mean is a third of the Hall tensor's trace, and is negative for electrons. Our Hall coefficients missed their lab check, which was fixed beforehand for equal paths. In 15 nonmagnetic compounds at room temperature, two of them silicides and none an aluminide, the main method's differed from the measured ones by a median 59%, with one sign wrong, and 5 of 14 elements' signs were wrong too. For equal times the compounds' differed by 57%, with no sign wrong. With the phonons' own scattering they differed by 39%, with no sign wrong, in the 14 that gave a value. Most of the measurements are of films or were read off figures, and three doubtful ones were left out. Other studies of three of our worst misses, which we looked for only afterwards, differ from those used by up to tenfold and lie nearer to ours, so these figures may overstate our errors up to twofold."], "members": [{"member": "TiCu4 (Pnma)", "note": "In HSE06 the program warned of a possible lower state, with a gap or unpaired spins, though true metals can get that warning too. None was searched for. For a field along at least one axis, the Hall coefficient's sign depends on the scattering. In r²SCAN its bands' parts of the mean Hall coefficient for equal paths nearly cancel, so unequal scattering could change even its sign.", "r²SCAN": -2.89, "PBEsol": -2.88, "LAK": -2.89, "HSE06": -2.71}, {"member": "TiCu3 (Pmmn)", "note": "In HSE06 the program warned of a possible lower state, with a gap or unpaired spins, though true metals can get that warning too. None was searched for. The mean Hall coefficient's sign depends on the scattering: r²SCAN's for equal paths is the opposite of that for equal times and the phonons' own scattering in r²SCAN, and so may be wrong. In r²SCAN its ρλ differs 2.2-fold between directions, so a polycrystal's Hall coefficient can lie far from this mean.", "r²SCAN": -0.727, "PBEsol": -0.876, "LAK": -0.116, "HSE06": -0.575}, {"member": "TiCu (P4/nmm)", "note": "In HSE06 the program warned of a possible lower state, with a gap or unpaired spins, though true metals can get that warning too. None was searched for. For a field along at least one axis, the Hall coefficient's sign depends on the scattering.", "r²SCAN": 0.023, "PBEsol": 0.374, "LAK": -0.299, "HSE06": -0.547}, {"member": "Ti2Cu (I4/mmm)", "note": "In HSE06 the program warned of a possible lower state, with a gap or unpaired spins, though true metals can get that warning too. None was searched for.", "r²SCAN": 4.83, "PBEsol": 4.18, "LAK": 4.97, "HSE06": 4.93}], "agreement": {"margin": 0.05, "all methods": {"on_each_member's_sign": {"agree": 3, "disagree": 1}, "on_each_pair's_order": {"agree": 5, "disagree": 1}}, "PBEsol against r²SCAN": {"on_each_member's_sign": {"agree": 3, "disagree": 0, "too_close_to_tell": 1}, "on_each_pair's_order": {"agree": 6, "disagree": 0}, "mean_difference": -0.11, "mean_absolute_difference_as_percent_of_the_mean_size": 13.7, "mean_absolute_difference_in_changes_between_members_as_percent_of_their_mean_size": 13.2}, "LAK against r²SCAN": {"on_each_member's_sign": {"agree": 3, "disagree": 0, "too_close_to_tell": 1}, "on_each_pair's_order": {"agree": 5, "disagree": 1}, "mean_difference": 0.107, "mean_absolute_difference_as_percent_of_the_mean_size": 12.7, "mean_absolute_difference_in_changes_between_members_as_percent_of_their_mean_size": 12.3}, "HSE06 against r²SCAN": {"on_each_member's_sign": {"agree": 3, "disagree": 0, "too_close_to_tell": 1}, "on_each_pair's_order": {"agree": 5, "disagree": 0, "too_close_to_tell": 1}, "mean_difference": -0.0345, "mean_absolute_difference_as_percent_of_the_mean_size": 11.8, "mean_absolute_difference_in_changes_between_members_as_percent_of_their_mean_size": 9.6}}}, {"quantity": "the transverse magnetoresistance at 295 K, in 10 T and for a path of 10 nm, in %", "methods_and_checks": ["Plane-wave PAW DFT, on perfect crystals at zero pressure, some of which may really be disordered, or stable only at another pressure or temperature. The main method is r²SCAN. Every method takes the main one's 0 K lattice. The transport is semiclassical, and the scattering isn't calculated: all states are assumed to have equal paths. It's a mean over three axes at right angles, and has no lab check."], "members": [{"member": "TiCu4 (Pnma)", "note": "In HSE06 the program warned of a possible lower state, with a gap or unpaired spins, though true metals can get that warning too. None was searched for.", "r²SCAN": 2.0, "PBEsol": 2.0, "LAK": 2.0, "HSE06": 1.7}, {"member": "TiCu3 (Pmmn)", "note": "In HSE06 the program warned of a possible lower state, with a gap or unpaired spins, though true metals can get that warning too. None was searched for.", "r²SCAN": 1.6, "PBEsol": 1.7, "LAK": 1.3, "HSE06": 1.9}, {"member": "TiCu (P4/nmm)", "note": "In HSE06 the program warned of a possible lower state, with a gap or unpaired spins, though true metals can get that warning too. None was searched for.", "r²SCAN": 0.52, "PBEsol": 0.51, "LAK": 0.52, "HSE06": 0.46}, {"member": "Ti2Cu (I4/mmm)", "note": "In HSE06 the program warned of a possible lower state, with a gap or unpaired spins, though true metals can get that warning too. None was searched for.", "r²SCAN": 0.7, "PBEsol": 0.83, "LAK": 0.58, "HSE06": 0.57}], "agreement": {"margin": 0.01, "all methods": {"on_each_member's_sign": {"agree": 4, "disagree": 0}, "on_each_pair's_order": {"agree": 5, "disagree": 1}}, "PBEsol against r²SCAN": {"on_each_member's_sign": {"agree": 4, "disagree": 0}, "on_each_pair's_order": {"agree": 6, "disagree": 0}, "mean_difference": 0.055, "mean_absolute_difference_as_percent_of_the_mean_size": 5.0, "mean_absolute_difference_in_changes_between_members_as_percent_of_their_mean_size": 9.7}, "LAK against r²SCAN": {"on_each_member's_sign": {"agree": 4, "disagree": 0}, "on_each_pair's_order": {"agree": 6, "disagree": 0}, "mean_difference": -0.105, "mean_absolute_difference_as_percent_of_the_mean_size": 8.7, "mean_absolute_difference_in_changes_between_members_as_percent_of_their_mean_size": 19.1}, "HSE06 against r²SCAN": {"on_each_member's_sign": {"agree": 4, "disagree": 0}, "on_each_pair's_order": {"agree": 5, "disagree": 1}, "mean_difference": -0.0475, "mean_absolute_difference_as_percent_of_the_mean_size": 16.4, "mean_absolute_difference_in_changes_between_members_as_percent_of_their_mean_size": 35.0}}}, {"quantity": "the mean weak-field Hall coefficient at 295 K, for the phonons' own scattering, in 1e-10 m³/C", "methods_and_checks": ["Plane-wave PAW DFT, on perfect crystals at zero pressure, some of which may really be disordered, or stable only at another pressure or temperature. The main method is r²SCAN. The linearised Boltzmann equation was solved at 295 K, at each functional's own 0 K lattice and without spin–orbit coupling, with harmonic phonons and their couplings from density-functional perturbation theory. It leaves out thermal expansion, anharmonicity, defects and all other scattering. The mean is a third of the Hall tensor's trace, and is negative for electrons. Our Hall coefficients missed their lab check, which was fixed beforehand for equal paths. In 15 nonmagnetic compounds at room temperature, two of them silicides and none an aluminide, the main method's differed from the measured ones by a median 59%, with one sign wrong, and 5 of 14 elements' signs were wrong too. For equal times the compounds' differed by 57%, with no sign wrong. With the phonons' own scattering they differed by 39%, with no sign wrong, in the 14 that gave a value. Most of the measurements are of films or were read off figures, and three doubtful ones were left out. Other studies of three of our worst misses, which we looked for only afterwards, differ from those used by up to tenfold and lie nearer to ours, so these figures may overstate our errors up to twofold."], "members": [{"member": "TiCu3 (Pmmn)", "note": "In HSE06 the program warned of a possible lower state, with a gap or unpaired spins, though true metals can get that warning too. None was searched for. In r²SCAN its ρλ differs 2.2-fold between directions, so a polycrystal's Hall coefficient can lie far from this mean. In r²SCAN the program puts the Hall tensor's numerical error at over 5%.", "r²SCAN": -0.542}, {"member": "TiCu (P4/nmm)", "note": "In HSE06 the program warned of a possible lower state, with a gap or unpaired spins, though true metals can get that warning too. None was searched for.", "r²SCAN": 0.322, "PBEsol": 0.866, "RPBE": 0.781}, {"member": "Ti2Cu (I4/mmm)", "note": "In HSE06 the program warned of a possible lower state, with a gap or unpaired spins, though true metals can get that warning too. None was searched for.", "r²SCAN": 5.85, "PBEsol": 4.38, "RPBE": 5.29}], "agreement": {"margin": 0.05, "all methods": {"on_each_member's_sign": {"agree": 2, "disagree": 0}, "on_each_pair's_order": {"agree": 1, "disagree": 0}}, "PBEsol against r²SCAN": {"on_each_member's_sign": {"agree": 2, "disagree": 0}, "on_each_pair's_order": {"agree": 1, "disagree": 0}, "mean_difference": -0.463, "mean_absolute_difference_as_percent_of_the_mean_size": 32.6, "mean_absolute_difference_in_changes_between_members_as_percent_of_their_mean_size": 36.4}, "RPBE against r²SCAN": {"on_each_member's_sign": {"agree": 2, "disagree": 0}, "on_each_pair's_order": {"agree": 1, "disagree": 0}, "mean_difference": -0.0505, "mean_absolute_difference_as_percent_of_the_mean_size": 16.5, "mean_absolute_difference_in_changes_between_members_as_percent_of_their_mean_size": 18.4}}}]}